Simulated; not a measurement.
{"formula": "MgZnSn2As4", "space_group": "I-4", "property": "point defect", "of": {"defect": "Li on Zn's site"}, "method": {"name": "HSE06 supercell at one k-point, with the atoms held where r²SCAN+rVV10 left them after a search in PBEsol, and corrected for its size", "program": "VASP 6.6.1, with our DFT code for the band gap and the permittivities, and pydefect 0.10.1 for the correction", "known_error": "Only two deep acceptors' levels were checked, which were 0.06 and 0.13 eV deeper than measured."}, "notes": ["Charges from +1 to −1 were calculated, in a supercell of 48 atoms whose images lie 11.1 Å apart. There, at one mean-value k-point, away from Γ, VASP relaxed six defect structures with PBEsol, and then, with r²SCAN+rVV10, the best at each charge that the defect held. A relaxation stops, often at its first step in the second functional, once it is predicted to gain under 4 meV more in the first or 8 meV in the second, and that gain is counted. One that runs out of steps may have up to 50 meV left. The size correction (after Kumagai and Oba) uses a static permittivity of 13.6 to 14.1 by axis.", "Only the nearest neighbours are listed, so longer bonds may be left out.", "A shallow level's depth isn't the hybrid's own, since the model takes its mass and permittivity from the study in r²SCAN."], "caution": "Some of these results are doubtful; see the notes after them.", "values": {"host_band_gap_eV": 0.97, "stable_charges": [0, -1], "transition_levels": [{"charges": "0/-1", "above_valence_band_eV": 0.02, "below_conduction_band_eV": 0.95, "kind": "shallow acceptor"}]}, "structure": {"cell": {"a": 5.942, "c": 11.848}, "sites": [["Mg", "2a", 0, 0, 0], ["Zn", "2c", 0, 0.5, 0.25], ["Sn", "2b", 0, 0, 0.5], ["Sn", "2d", 0, 0.5, 0.75], ["As", "8g", 0.2376, 0.2593, 0.1288]], "relaxed_in": "r²SCAN+rVV10", "starting_structure": "a calculated one from the Open Quantum Materials Database"}, "ground_state": {"method": "r²SCAN+rVV10", "program": "our DFT code", "energy_above_hull_meV_per_atom": 8, "magnetic_order": "none"}, "notes_on_the_results": {"notes": ["VASP then ran HSE06 on two of the defect's structures and on the perfect cell, with the atoms held. Those are the states that were stable in r²SCAN or might become so, and the hybrid hasn't tested any other charge. The valence-band top is the perfect cell's highest level, moved by r²SCAN's step from its k-point to the true top, and the gap of 1.0 eV is HSE06's by our DFT code. These values leave out spin–orbit coupling, which narrows the ground state's gap by 0.08 eV.", "As the Fermi level rises through the gap, the defect's charge goes from 0 to −1. (0/−1) is shallow: no deeper state of its hole was found, and a hydrogen-like model with a calculated band mass of 0.33 free-electron masses binds it by roughly 0.023 eV. No positive state was found to be stable in the gap.", "Counting from the valence-band top, the study from r²SCAN+rVV10's energies, in the same gap, has (0/−1) shallow, about 0.023 eV from the valence-band top by a hydrogen-like model.", "At a charge of −1, it has 4 As at 2.47 Å, where Zn had 4 As at 2.47 Å.", "In HSE06 some of the charge is in a band at a charge of 0, so that state is left out.", "These further numbers aren't settled. A state at a charge of 0 isn't counted, since some of the charge is in a band. If it is counted, then by HSE06's own states, at 0 and −1, (0/−1) lies 0.12 eV above the valence-band top. The energy of so spread a hole depends on the cell. At its one k-point, the perfect crystal's highest filled level lies 0.16 eV below the valence-band top, and the hole gains up to 0.10 eV by exchange with itself.", "The remaining notes are on the crystal's structure and ground state.", "At its size, the gap in r²SCAN+rVV10 is typically 20 to 40% too narrow, by our tests, and can be under half the real one."]}, "run_times": {"this_property": ["Our DFT code, r²SCAN single point, 2 runs (8 atoms): 8 s (4×4×4 k-mesh) and 13 s (200 k-points) on 4 vCPUs.", "Our DFT code, r²SCAN single point with band energies, 3 runs (8 atoms): from 9 s (5×5×5 k-mesh, bands at 4 k-points) to 29 s (128 k-points, bands at 97 k-points) on 4 vCPUs (AMD EPYC), summing to 49 s.", "Our DFT code, HSE06 single point with band energies (8 atoms, 75 k-points, bands at 1 k-point): 51 s on 16 vCPUs (AMD EPYC).", "Our DFT code, r²SCAN DFPT Γ-point phonons, permittivity and Born charges with their ground state (8 atoms, 200 k-points, further k-points of its own for the field's response): 2.3 min on 16 vCPUs (AMD EPYC).", "pydefect, finite-size charge corrections, 6 runs: 2 to 3 s each on 4 vCPUs, summing to 13 s.", "Its runs, timed or not, include those on the perfect crystal, and the semilocal search for the defect's structures."]}}